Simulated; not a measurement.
{"formula": "SrCuIn", "space_group": "P2_1/m", "property": "orbital make-up of the electronic states", "method": {"name": "r²SCAN, with Löwdin's projections of the states", "program": "our DFT code", "known_error": "In our tests on 61 crystals, our DFT code and VASP agreed within 0.05 eV on a centre and 1 point on a share nine times in ten, but another choice of orbitals often changes a share by 10 to 60% of itself, and typically moves a centre by 0.1 eV, or by 0.3 for an early metal's d and 0.7 for a metal's p."}, "notes": ["Our DFT code projects the states on free atoms' orbitals, made orthogonal by Löwdin's method, and our own script averages over energy, so counts and shares are approximate.", "A shell's centre is the mean energy of the middle 80% of its filled states, over all its element's atoms, and its marks are the means around their 10% and 90% points. Its count includes its share of the bonds, so a formally empty shell has one too.", "Energies are from the Fermi level, and states are counted down to −12 eV, or −17 for In 5s and In 5p. A shell may have gaps between its marks, so its centre is a mean and needn't be a level. Weight in a distant band can pull a mark far out, and the centre too.", "Densities of states are of both spins, and are converged to about 5%, except beside narrow peaks and in dips. Those at the Fermi level are averaged over about 0.1 eV, so beside a steep edge they take in its tail.", "The rest of the states lies in shells that aren't named, such as most elements' outer s, or in no orbital, as between the atoms. Most metals' empty p shells aren't projected on, so their neighbours' counts and shares take in part of that weight.", "The empty d shell of Sr is projected on for the shares, and not for the counts.", "The d shell of Sr is wide enough to take in part of the neighbours' states, so its weight at the Fermi level can be too high.", "These states are calculated without spin–orbit coupling, which would split In 5p."], "values": {"filled_shells": {"Cu 3d": {"electrons_per_atom": 9.8, "centre_eV": -3.1, "lower_mark_eV": -3.7, "upper_mark_eV": -2.4}, "In 5s": {"electrons_per_atom": 1.5, "centre_eV": -5.37, "lower_mark_eV": -7.5, "upper_mark_eV": -1.8}, "In 5p": {"electrons_per_atom": 2.9, "centre_eV": -1.93, "lower_mark_eV": -4.9, "upper_mark_eV": -0.3}}, "states_at_the_fermi_level_per_eV_per_atom": 0.54, "mean_states_per_eV_per_atom_in_ranges_from_the_fermi_level": {"−1.5 to 0 eV": 0.51, "−0.3 to 0 eV": 0.53, "0 to 0.3 eV": 0.45, "0 to 1.5 eV": 0.51}, "shares_at_the_fermi_level_percent": {"In 5p": 46, "Sr 4d": 33, "Cu 3d": 7, "In 5s": 2, "the rest": 13}, "states_at_the_fermi_level_per_eV_per_atom_of_its_element": {"Sr 4d": 0.53, "Cu 3d": 0.11, "In 5s": 0.034, "In 5p": 0.74}}, "structure": {"cell": {"a": 5.027, "b": 4.405, "c": 7.313, "beta": 97.71}, "sites": [["Sr", "2e", 0.231, 0.25, 0.3272], ["Cu", "2e", 0.859, 0.25, 0.9764], ["In", "2e", 0.3341, 0.25, 0.8502]], "relaxed_in": "r²SCAN", "starting_structure": "a calculated one from the Alexandria database"}, "ground_state": {"method": "r²SCAN", "program": "our DFT code", "energy_above_hull_meV_per_atom": 63, "magnetic_order": "none"}, "notes_on_the_results": {"notes": ["Within 1.5 eV of the Fermi level the density of states, per eV and atom and averaged over about 0.1 eV, is highest (0.69) at +1.45 eV. Within 1.5 eV of the Fermi level it is lowest (0.40) at −0.45 eV."]}, "run_times": {"this_property": ["Our DFT code, r²SCAN single point with density of states, 2 runs (6 atoms, 280 k-points, 1,755-point k-mesh for the density of states): 27 to 29 s each on 16 vCPUs (Intel Xeon).", "Of these, the runs added for the analysis of the shells (methods run: r²SCAN) used 7.7 vCPU-minutes.", "Of these, the runs added for the analysis of the Fermi level (methods run: r²SCAN) used 7.2 vCPU-minutes.", "A calculation may also rest on runs that weren't added for it."]}}